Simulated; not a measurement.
{"property": "capture of carriers at a defect's level", "host": "wurtzite ZnO", "formula": "ZnO", "space_group": "P6_3mc", "defect": "Co on a site of Zn", "symbol": "Co_Zn", "level": "(+1/0)", "series": ["Capture at the levels of Co_Zn in wurtzite ZnO", "Capture at the (+1/0) level of Co_Zn in wurtzite ZnO, alone and with a neighbouring defect", "Capture at the (+1/0) level of defects on a site of Zn in wurtzite ZnO", "Capture at the (+1/0) level of Co on a cation's site, in several hosts"], "method": "Every value is calculated by DFT, and not measured, in our plane-wave PAW DFT code. Each is under its method's name: the screened hybrid HSE06; DD-r²SCAN, which is r²SCAN with a share of 1/ε∞ = 0.229 of unscreened exact exchange; the middle-range hybrid HISS; or plain r²SCAN, whose gap is too narrow. The cell has 140 sites, on r²SCAN's lattice, with one mean-value k-point and smooth cutoffs centred on 510 eV (HSE06 and HISS) and 540 eV (DD-r²SCAN and r²SCAN). Each charge's start came from a search of many sites, shapes and spins in r²SCAN and HSE06. HSE06 relaxed those starts. To find two states that a downhill path joins, one charge's structure is then given the other charge and relaxed. Each method relaxed both states at those spins, and followed each along the line through the minima, with closed shells kept unpolarised. Lower electronic states were searched for at both minima's structures, and not at the other points. The points take a looser SCF tolerance than the default, which moved a test's energy by under 0.2 meV. Where the carrier leaves its orbital on the defect, the difference of the two curves is extended as a straight line. Levels have Kumagai and Oba's correction (Phys. Rev. B 89, 195205), and count from that method's own band edges. The ions beyond the cell are added, as a second vibration that a point charge displaces, to the relaxation energies, Huang–Rhys factors, light, barriers and cross-sections. Cross-sections follow Alkauskas, Yan and Van de Walle (Phys. Rev. B 90, 075202), on each method's anharmonic curves. All take HSE06's electron–phonon coupling with the bands within 26 meV of the edge, uncorrected for the cell's charge, and a point charge's Sommerfeld factor at HSE06's harmonic mean mass. That analysis is by our own code. There is no spin–orbit coupling, dispersion term, vibrational entropy or narrowing of the gap by vibrations.", "lab_check": {"result": "This kind missed most of the marks that were set before it was compared with measurements. Only its levels passed. The figures are HSE06's, mostly for Si, Ge and GaN, and no gate oxide or silicon nitride was checked.", "levels": "Passed in HSE06 and DD-r²SCAN, and missed in the other two. 55 of 57 were found, and missed by 0.13 eV on average (10% of the gap), and by up to 0.67. DD-r²SCAN's missed by 0.13, HISS's by 0.18 and r²SCAN's by 0.28. Differences within a host missed by 0.14 eV, which is 90% of their mean size, though those over 0.2 eV had the right sign in 93% of pairs. The only three in oxides (Ga₂O₃ and ZnO) were all about 0.4 eV too shallow (34 to 71% of their depth). HSE06's gaps of GaN and AlN are 8% too narrow, and the other hybrids' 5 to 16% too wide. Oxides' gaps may be further off.", "relaxation_energies": "Missed. 20 were too large by 0.17 eV on average (53% of the measured mean), as an offset and not a factor, and the other hybrids' were larger still. In GaN about 0.07 eV of that comes from how the measured ones are defined. Changes within a host were good to 28%, and those over 0.1 eV had the right sign in 96% of pairs. Ten phonon energies were 37% too low, largely as they leave out the ions beyond the cell.", "light": "Missed. All 16 energies were too low, by 0.45 eV on average (17%; DD-r²SCAN's missed by 12% and HISS's by 11%) and by up to 1.3 in ZnO, though changes over 0.2 eV within a host all had the right sign. Ten widths in GaN were within 11% on average, but their order was unreliable.", "cross_sections": "Missed badly. 30 of 44 got a value. The 16 that release under three times their relaxation energy were off by a median factor of 10, and by up to 10⁵. The other 14 were off by a median factor of about 6,000, and by up to 10¹⁰ or more, nearly all too low, as were all 7 at attractive centres.", "barriers": "Missed. The cross-sections' own had a value for only 11, which missed by 0.02 eV on average, or as much as their size. Of the 16 classical barriers on the curves, 8 were under 0.1 eV, and the rest were 0.12 to 2.3 eV. So a high barrier or a small cross-section here doesn't show that the real capture is slow."}, "known_error": "A random sample, of 69 levels of 25 defects, was repeated in HSE06 in a cell about twice as large, at one k-point. In gaps over 2 eV the levels moved by 0.3% of the gap on average, the relaxation energies by 1.5% of their mean and the barriers by 5% of theirs. In narrower gaps those were 1.3%, 7% and 27%, the last mostly in a few cases. Cross-sections typically moved under twofold, but at worst by over 10⁵ (in Ge). By the later, fuller set of those repeats, about one in nine distances between the minima, and one in seven Huang–Rhys factors, moved by 10% or more. Searching 26 crossings in all coordinates changed their barriers by about 20% of their mean, and lowered 5 by over 0.1 eV. In a small cell, VASP's HSE06 repeated 172 sums of the two relaxation energies to 0.3% of their mean in the wider gaps, and to 0.5% in the narrower. In one more it ended in another electronic state, and was 55% higher. A barrier that rests on an extended curve is rough. Searching 47 defects again, with three times the random moves, found a state that was over 0.1 eV lower at 5 of their 154 stable charges (3%), all in oxides.", "definitions": "Q is the mass-weighted distance along the straight line from the higher charge's minimum (x = 0) to the lower's (x = 1). A charge's relaxation energy is its energy at the other's structure above its own minimum. Its phonon energy is from the cell's curvature along Q about that minimum, and its Huang–Rhys factor counts the phonons in its relaxation. A barrier on the curves is the least classical energy at which the two states meet, with the carrier at its band's edge. Tunnelling or a crossing off the line can make a real activation energy far lower, and a repulsive centre's field adds to it. Marcus's is (released − λ)²/4λ, for the mean relaxation energy λ, where the two are within twofold. A capture is inverted if it releases more than the final charge's relaxation energy. Light's energies are vertical ones, between the level and that band's edge. They're given where they lie in the gap and both charges keep the carrier on the defect, and don't show that it glows. A width is at half height, for a Gaussian. It takes one vibration along the line for all those in the cell, and so is narrower than they would give wherever soft and stiff ones both take part. A cross-section is for direct capture by many phonons alone, into one final structure, and is the coefficient over √(3kT/m), with the density-of-states mass. It leaves out capture through excited or hydrogen-like states, other vibrations, Auger capture and light, so a real one can be far larger. The carrier is taken to be in its band, though many oxides trap holes by themselves. A host's atom between the sites, with an empty site beside it, has sometimes just swung aside by about 1 Å, with its bonds whole. A small v is a vacancy.", "band_gap_eV": {"HSE06": 2.54, "DD-r²SCAN": 3.35, "HISS": 3.46, "r²SCAN": 1.26}, "level_above_valence_band_eV": {"HSE06": 1.1, "DD-r²SCAN": 1.44, "HISS": 1.23, "r²SCAN": 0.58}, "distance_between_the_minima_u½Å": {"HSE06": 1.32, "DD-r²SCAN": 1.35, "HISS": 1.36, "r²SCAN": 1.21}, "longest_move_of_an_atom_Å": {"HSE06": 0.12, "DD-r²SCAN": 0.12, "HISS": 0.12, "r²SCAN": 0.1}, "part_of_each_relaxation_energy_from_ions_beyond_the_cell_eV": 0.21, "states": [{"charge": 1, "net_spin_μB": 4, "structure_in_HSE06": "One Co lies on a 4-fold site of Zn, with 4 O at 1.86 to 1.89 Å.", "relaxation_is_a_rough_one_from_an_extended_curve_in": "r²SCAN", "relaxation_energy_eV": {"HSE06": 0.87, "DD-r²SCAN": 0.93, "HISS": 1.0, "r²SCAN": 0.65}, "phonon_energy_meV": {"HSE06": 59, "DD-r²SCAN": 61, "HISS": 63, "r²SCAN": 53}, "Huang_Rhys_factor": {"HSE06": 14.0, "DD-r²SCAN": 15.0, "HISS": 16.0, "r²SCAN": 11.0}}, {"charge": 0, "net_spin_μB": 3, "structure_in_HSE06": "One Co lies on a 4-fold site of Zn, with 4 O at 1.98 to 1.99 Å.", "relaxation_energy_eV": {"HSE06": 0.88, "DD-r²SCAN": 0.95, "HISS": 1.01, "r²SCAN": 0.68}, "phonon_energy_meV": {"HSE06": 56, "DD-r²SCAN": 57, "HISS": 59, "r²SCAN": 51}, "Huang_Rhys_factor": {"HSE06": 15.0, "DD-r²SCAN": 16.0, "HISS": 17.0, "r²SCAN": 12.0}}], "electron_capture": {"reaction": "Co_Zn(+1) + e⁻ → Co_Zn(0)", "centre": "attractive", "energy_released_eV": {"HSE06": 1.45, "DD-r²SCAN": 1.91, "HISS": 2.23, "r²SCAN": 0.68}, "barrier_on_the_curves_eV": {"HSE06": 0.09, "r²SCAN": 0.0}, "Marcus's_barrier_eV": {"HSE06": 0.09, "DD-r²SCAN": 0.25, "HISS": 0.37, "r²SCAN": 0.0}, "emitted_light_eV": {"HSE06": 0.57, "DD-r²SCAN": 0.96, "HISS": 1.22}, "its_width_at_0_K_eV": {"DD-r²SCAN": 0.57, "HISS": 0.6}, "absorbed_light_that_frees_the_carrier_eV": {"HSE06": 2.32, "DD-r²SCAN": 2.84, "HISS": 3.23}, "doubts_on_the_cross_section": "The coupling is that of one of several orbitals of nearly the same energy, so the carrier's own may differ. With the coupling at Co_Zn(+1) instead, HSE06 gives 1e-16 cm². An attractive centre often captures much faster through its hydrogen-like states.", "direct_multiphonon_cross_section_at_300_K_cm²": {"HSE06": 2.7e-18, "DD-r²SCAN": 1.3e-19, "HISS": 1.3e-20, "r²SCAN": 1.7e-17}, "its_range_among_the_hybrids_in_decades": 2.3, "in_HSE06": {"coupling_eV_per_u½Å": 0.001, "coupling_taken_at": "Co_Zn(0)", "Sommerfeld_factor_at_300_K": 8.9, "coefficient_at_300_K_cm³_per_s": 6.4e-11, "cross_section_cm²": {"150 K": 4.2e-18, "450 K": 2.5e-18}, "its_activation_energy_near_300_K_eV": -0.01}}, "hole_capture": {"reaction": "Co_Zn(0) + h⁺ → Co_Zn(+1)", "centre": "neutral", "energy_released_eV": {"HSE06": 1.1, "DD-r²SCAN": 1.44, "HISS": 1.23, "r²SCAN": 0.58}, "barrier_rests_on_an_extended_curve_in": "HSE06 and r²SCAN", "barrier_on_the_curves_eV": {"HSE06": 0.01, "DD-r²SCAN": 0.07, "HISS": 0.01, "r²SCAN": 0.0}, "Marcus's_barrier_eV": {"HSE06": 0.01, "DD-r²SCAN": 0.07, "HISS": 0.01, "r²SCAN": 0.0}, "emitted_light_eV": {"HSE06": 0.22, "DD-r²SCAN": 0.51, "HISS": 0.23}, "absorbed_light_that_frees_the_carrier_eV": {"HSE06": 1.98, "DD-r²SCAN": 2.39, "HISS": 2.24}, "doubts_on_the_cross_section": "The coupling along the line is very weak, as it is where symmetry forbids it, so other vibrations, or a band just past the edge, may carry the capture.", "direct_multiphonon_cross_section_at_300_K_cm²": {"HSE06": 1.3e-17, "DD-r²SCAN": 3.9e-18, "HISS": 1.3e-17, "r²SCAN": 1.4e-17}, "its_range_among_the_hybrids_in_decades": 0.5, "in_HSE06": {"coupling_eV_per_u½Å": 0.0018, "coupling_taken_at": "Co_Zn(+1)", "Sommerfeld_factor_at_300_K": 1.0, "coefficient_at_300_K_cm³_per_s": 1.1e-10, "cross_section_cm²": {"150 K": 1.8e-17, "450 K": 1e-17}, "its_activation_energy_near_300_K_eV": -0.01}}, "agreement_between_methods": {"the_level_lies": {"in the gap's lower half": "HSE06, DD-r²SCAN, HISS and r²SCAN"}, "the_lower_barrier_on_the_curves_is": {"the hole's": "HSE06, DD-r²SCAN and HISS", "neither, within 0.05 eV or both too high": "r²SCAN"}, "the_electron's_capture_is": {"inverted": "HSE06, DD-r²SCAN and HISS", "not inverted": "r²SCAN"}, "the_hole's_capture_is": {"inverted": "HSE06, DD-r²SCAN and HISS", "not inverted": "r²SCAN"}, "range_of_λ_among_the_hybrids_as_percent_of_its_mean": 14}, "atoms_in_HSE06": {"orbital_that_takes_the_carrier": "By Löwdin's projections at x = 0.5 and one k-point, which can make like atoms differ, it has 83% on Co1 (mostly d), and 0% on the half of the atoms that is furthest from the defect.", "bonds_and_near_distances_that_change_most_Å_from_+1_to_0": ["O1–Co1 1.861 → 1.975", "O2–Co1 1.872 → 1.975", "O4–Co1 1.886 → 1.988", "O3–Co1 1.873 → 1.975", "Zn1–O1 2.061 → 1.978", "Zn2–O2 2.044 → 1.969"], "columns": "atom | place at x = 0, in Å from the defect's middle | move to x = 1, in Å | moments at x = 0 and 1, in μB | Bader charges likewise", "nearest_atoms": ["Co1 | 0.00 0.00 0.00 | 0.00 0.01 0.01 | 3.13 2.69 | 1.69 1.33", "O1 | 0.00 -1.78 -0.55 | 0.00 -0.09 -0.06 | 0.19 0.06 | -1.26 -1.31", "O2 | 1.52 0.92 -0.59 | 0.10 0.03 -0.02 | 0.18 0.06 | -1.26 -1.31", "O3 | -1.52 0.92 -0.59 | -0.10 0.03 -0.02 | 0.18 0.06 | -1.26 -1.31", "O4 | 0.00 -0.01 1.89 | 0.00 0.02 0.12 | 0.17 0.06 | -1.27 -1.31", "Zn1 | 0.00 -1.86 -2.61 | 0.00 0.00 0.03 | 0.01 0.00 | 1.31 1.31", "Zn2 | 3.24 0.00 0.02 | -0.01 0.01 0.00 | 0.01 0.01 | 1.31 1.31"]}, "curves_in_HSE06": {"columns": "x | Q in u½Å | the cell's energy in eV above its own minimum, of Co_Zn(+1) | of Co_Zn(0). Brackets mark a point that the curve leaves out, as one charge's electrons are changing their state there or before it, and a dash one that wasn't obtained.", "points": ["-1.74 | -2.29 | 2.619 | (5.068)", "-1.31 | -1.72 | 1.417 | 3.799", "-0.88 | -1.16 | 0.616 | 2.491", "-0.45 | -0.59 | 0.151 | 1.443", "0.00 | 0.00 | 0.000 | 0.674", "0.25 | 0.33 | 0.044 | 0.374", "0.50 | 0.66 | 0.174 | 0.164", "0.75 | 0.99 | 0.382 | 0.040", "1.00 | 1.32 | 0.663 | 0.000", "1.46 | 1.93 | (1.348) | 0.134", "1.99 | 2.61 | – | 0.589", "2.53 | 3.33 | – | 1.388", "3.12 | 4.11 | – | 2.586"]}, "host_crystal": {"primitive_cell_Å": ["3.2354 0.0000 0.0000", "-1.6177 2.8020 0.0000", "0.0000 0.0000 5.2115"], "supercell_matrix": [[2, 4, -1], [1, -3, -1], [-4, -3, -1]], "nearest_image_Å": 12.4, "means_over_directions_in_r²SCAN": {"optical_permittivity": 4.36, "static_permittivity": 9.08, "mean_longitudinal_optical_phonon_meV": 70}, "masses_of_one_band_and_valley_in_HSE06": {"electron": {"density_of_states": 0.25, "harmonic_mean": 0.25}, "hole": {"density_of_states": 1.7, "harmonic_mean": 0.7}}}, "run_times": ["HSE06 relaxation and search for lower electronic states in our DFT code, 3 runs (140 atoms): 23 to 45 s each on one H100.", "HSE06 in our DFT code: both charges' relaxations, the points of both curves, and the searches for lower electronic states (140 atoms): 338 s on one H100.", "HSE06 relaxation of the perfect supercell, and band edges in the primitive cell, in our DFT code (140 atoms): 13 s on one H200.", "HSE06 electron–phonon couplings with the band edges in our DFT code (140 atoms): 148 s on one H100.", "DD-r²SCAN in our DFT code: both charges' relaxations, the points of both curves, and the searches for lower electronic states (140 atoms): 318 s on one H100.", "DD-r²SCAN relaxation of the perfect supercell, and band edges in the primitive cell, in our DFT code (140 atoms): 17 s on one H200.", "HISS in our DFT code: both charges' relaxations, the points of both curves, and the searches for lower electronic states (140 atoms): 331 s on one H100.", "HISS relaxation of the perfect supercell, and band edges in the primitive cell, in our DFT code (140 atoms): 26 s on one H200.", "r²SCAN in our DFT code: both charges' relaxations, the points of both curves, and the searches for lower electronic states (140 atoms): 1,412 s on 32 vCPUs (AMD EPYC 9755).", "r²SCAN relaxation of the perfect supercell, and band edges in the primitive cell, in our DFT code (140 atoms): 12 s on 32 vCPUs (AMD EPYC)."]}